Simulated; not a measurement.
{"material": "amorphous Al₆₇Sc₃₃ oxide", "family": "amorphous high-κ oxides", "design": {"base": "Al", "second": "Sc", "second_percent": 33, "third": null, "third_percent": 0, "fourth": null, "fourth_percent": 0, "nitrogen": 0}, "nominal_atomic_percent": {"Al": 26.8, "O": 60.0, "Sc": 13.2}, "method": "One cell of this glass, which learned potentials quenched from the melt and DFT then relaxed. One cell's values scatter about the glass's. Springs kept the hot anions from pairing. So fast a quench leaves more disorder than a real glass has, and the composition may really crystallise or unmix. VASP then calculated the cells in r²SCAN+rVV10 at one k-point, without spin. A cell counts as relaxed if no force is over 0.15 eV/Å. A learned potential proposes how the ions follow a strain or a field, and directions in which it slides are pinned. That can leave one cell's modulus a fifth too high. The moduli are Voigt's averages, an upper bound. Neighbours are counted within 1.32 times the cation's usual distance to its three nearest anions, and their means are over the cations. The mean bond length averages each kind of bond's median. The formation energy is from the elements' crystals and molecules, whose runs had their own cutoff and k-meshes, with no correction. The electrons' responses are plain r²SCAN's. The spectrum is of independent electrons on a finer mesh, with the empty bands raised by HSE06's shift. Tauc's line is fitted where α is 30,000 to 200,000 per cm, and no gap is given where it ends well below the cells' lowest transitions. The index is at 633 nm, from ε∞ in a finite field, with that spectrum's dispersion.", "check_against_measurements": {"summary": "Against measurements on dense films and bulk glasses of oxides and oxynitrides, this method's mean error, and its root-mean-square error in a change, were: density 1% low and 5% (45 cases); Young's modulus 18% low and 21% (29 cases); index 1% high and 3% (34 cases); dielectric constant κ 3% low and 37% (76 cases); Tauc gap 13% low and 23% (31 cases, and 1 with no value). Over amorphous materials of all sorts, they were 1% high and 2% for 50 bond lengths, and 1% high and 13% for 53 coordination numbers. No formation energy or thermal conductivity was compared.", "properties": {"density": {"bar": "met", "least_change_taken_as_resolved": "12%"}, "Young's modulus": {"bar": "missed, with an error in a change of 21% (23% among films), against a bar of 11% and 64% for predicting no change", "least_change_taken_as_resolved": "26%"}, "refractive index": {"bar": "missed, with an error in a change of 4.1% among films, against a bar of 3.5% and 19% for predicting no change", "least_change_taken_as_resolved": "7%"}, "dielectric constant κ": {"bar": "missed, with an error in a change of 37% (45% among films), against a bar of 15% and 90% for predicting no change", "least_change_taken_as_resolved": "57%"}, "Tauc gap": {"bar": "missed, with an error in a change of 23%, against a bar of 9% and 39% for predicting no change", "least_change_taken_as_resolved": "26%"}, "mean bond length": {"bar": "missed, with an error in a change of 2.7% among films, against a bar of 2% and 22% for predicting no change", "least_change_taken_as_resolved": "4%"}, "mean coordination number": {"bar": "missed, with an error in a change of 13% (15% among films), against a bar of 10% and 69% for predicting no change", "least_change_taken_as_resolved": "17%"}}}, "atoms_in_the_cell": {"Al": 27, "O": 60, "Sc": 13}, "density_g_per_cm3": 3.34, "youngs_modulus_gpa": 131.482, "mean_coordination": 4.85, "mean_bond_length_angstrom": 1.907, "formation_energy_ev_per_atom": -3.4, "static_dielectric_constant": 12.216, "refractive_index": 1.811, "tauc_gap_ev": 5.875, "bulk_modulus_gpa": 97.161, "shear_modulus_gpa": 51.583, "electronic_dielectric_constant": 3.212, "hse06_gap_between_levels_at_gamma_ev": 5.337, "failures": [], "structure_from_the_learned_potential": {"cubic_cell_side_angstrom": 10.414, "positions_angstrom": {"Al": [[1.653, 5.113, 8.601], [3.449, 2.712, 10.073], [6.229, 2.966, 1.436], [3.98, 6.344, 6.886], [1.022, 6.009, 3.543], [8.239, 8.395, 6.835], [0.278, 2.856, 6.846], [10.133, 3.48, 3.64], [7.237, 3.122, 4.183], [5.73, 7.653, 1.651], [2.985, 1.605, 7.631], [9.909, 5.767, 6.323], [7.981, 8.221, 9.508], [4.457, 1.936, 4.13], [1.024, 8.898, 4.939], [4.387, 8.797, 4.479], [10.302, 0.266, 2.849], [2.563, 3.461, 2.491], [9.371, 0.928, 5.55], [0.301, 7.6, 9.015], [2.703, 4.137, 5.541], [7.634, 10.262, 1.271], [2.647, 8.638, 2.451], [9.222, 4.043, 8.82], [2.323, 8.991, 7.74], [6.622, 0.567, 5.908], [5.151, 3.306, 6.761]], "O": [[4.438, 0.33, 3.471], [2.848, 2.118, 1.334], [6.451, 6.513, 2.915], [5.755, 2.818, 3.146], [4.457, 4.423, 5.605], [5.26, 1.875, 5.672], [6.119, 9.455, 1.594], [8.445, 6.816, 5.997], [1.138, 8.581, 6.593], [8.931, 9.681, 2.278], [9.303, 8.631, 8.234], [9.175, 4.245, 6.958], [6.721, 3.331, 7.485], [2.628, 9.039, 4.235], [5.6, 9.544, 5.545], [10.199, 5.181, 4.68], [2.095, 2.686, 6.536], [7.871, 9.944, 9.974], [10.199, 2.571, 5.143], [2.417, 1.488, 9.284], [4.354, 2.609, 8.178], [2.961, 4.38, 9.829], [3.372, 10.348, 7.313], [5.144, 2.135, 0.237], [2.577, 5.255, 7.077], [2.967, 2.853, 4.097], [4.548, 7.179, 5.407], [5.343, 5.602, 7.785], [3.741, 4.757, 2.185], [7.749, 1.616, 4.937], [2.477, 5.564, 4.46], [7.439, 1.626, 1.349], [6.318, 0.479, 7.713], [10.243, 1.965, 2.591], [8.208, 9.946, 6.056], [10.071, 1.219, 7.192], [3.323, 9.543, 1.007], [9.519, 7.527, 10.408], [1.276, 9.203, 9.189], [0.061, 10.355, 4.559], [6.651, 4.425, 0.62], [0.244, 7.637, 4.015], [8.431, 3.822, 3.058], [10.28, 0.867, 0.147], [9.291, 6.297, 2.356], [1.105, 9.658, 2.077], [4.606, 6.859, 0.438], [6.873, 8.064, 7.99], [1.751, 7.077, 2.098], [7.01, 7.274, 0.281], [4.336, 7.891, 2.884], [0.224, 6.279, 7.791], [7.941, 5.436, 8.947], [6.983, 4.641, 5.042], [3.675, 7.84, 7.855], [8.507, 2.341, 9.211], [9.643, 4.272, 0.166], [0.576, 3.678, 8.434], [1.007, 4.314, 2.659], [1.594, 6.526, 9.717]], "Sc": [[5.869, 5.805, 9.715], [8.1, 5.932, 3.912], [2.891, 5.97, 0.731], [6.512, 1.994, 8.919], [7.227, 5.23, 7.023], [9.467, 0.341, 8.858], [4.561, 5.784, 3.859], [5.197, 9.173, 7.471], [4.62, 0.414, 1.554], [8.421, 5.7, 0.694], [10.174, 8.003, 1.932], [9.303, 2.471, 0.861], [1.739, 0.196, 0.232]]}}, "structure_relaxed_by_dft": {"cubic_cell_side_angstrom": 10.415, "positions_angstrom": {"Al": [[1.652, 5.112, 8.604], [3.458, 2.711, 10.077], [6.233, 2.956, 1.435], [3.978, 6.351, 6.884], [1.025, 6.013, 3.552], [8.256, 8.398, 6.837], [0.282, 2.856, 6.848], [10.138, 3.482, 3.638], [7.239, 3.123, 4.181], [5.725, 7.653, 1.649], [2.991, 1.605, 7.631], [9.908, 5.766, 6.322], [7.979, 8.217, 9.509], [4.458, 1.928, 4.138], [1.016, 8.899, 4.94], [4.383, 8.834, 4.466], [10.307, 0.266, 2.841], [2.567, 3.464, 2.5], [9.38, 0.93, 5.55], [0.3, 7.596, 9.016], [2.709, 4.144, 5.545], [7.628, 10.259, 1.27], [2.643, 8.639, 2.449], [9.224, 4.05, 8.816], [2.329, 8.995, 7.739], [6.631, 0.573, 5.914], [5.153, 3.314, 6.764]], "O": [[4.428, 0.315, 3.484], [2.861, 2.126, 1.342], [6.447, 6.508, 2.908], [5.759, 2.794, 3.145], [4.466, 4.436, 5.609], [5.269, 1.883, 5.678], [6.113, 9.449, 1.599], [8.45, 6.82, 5.997], [1.136, 8.59, 6.597], [8.938, 9.688, 2.266], [9.308, 8.631, 8.244], [9.176, 4.244, 6.958], [6.725, 3.341, 7.488], [2.615, 9.033, 4.229], [5.613, 9.554, 5.535], [10.204, 5.177, 4.682], [2.103, 2.693, 6.54], [7.857, 9.94, 9.976], [10.209, 2.572, 5.14], [2.433, 1.48, 9.29], [4.358, 2.617, 8.188], [2.963, 4.378, 9.831], [3.383, 10.349, 7.315], [5.148, 2.122, 0.238], [2.58, 5.258, 7.082], [2.979, 2.86, 4.105], [4.547, 7.207, 5.414], [5.344, 5.612, 7.783], [3.746, 4.76, 2.194], [7.755, 1.622, 4.945], [2.481, 5.573, 4.465], [7.447, 1.621, 1.349], [6.32, 0.479, 7.719], [10.252, 1.966, 2.58], [8.219, 9.958, 6.074], [10.076, 1.219, 7.194], [3.324, 9.544, 1.009], [9.514, 7.523, 10.41], [1.288, 9.188, 9.191], [0.054, 10.353, 4.551], [6.649, 4.413, 0.615], [0.236, 7.634, 4.018], [8.434, 3.824, 3.058], [10.274, 0.859, 0.135], [9.286, 6.297, 2.356], [1.105, 9.658, 2.069], [4.603, 6.845, 0.446], [6.884, 8.061, 7.983], [1.746, 7.077, 2.103], [7.002, 7.27, 0.278], [4.333, 7.896, 2.883], [0.214, 6.27, 7.798], [7.936, 5.438, 8.949], [6.989, 4.642, 5.04], [3.677, 7.842, 7.863], [8.505, 2.347, 9.213], [9.64, 4.278, 0.161], [0.577, 3.677, 8.438], [1.012, 4.321, 2.661], [1.588, 6.521, 9.726]], "Sc": [[5.857, 5.803, 9.714], [8.101, 5.942, 3.918], [2.877, 5.964, 0.738], [6.509, 2.001, 8.919], [7.228, 5.24, 7.023], [9.435, 0.348, 8.855], [4.559, 5.8, 3.862], [5.205, 9.159, 7.46], [4.615, 0.419, 1.558], [8.409, 5.697, 0.695], [10.17, 7.999, 1.932], [9.31, 2.472, 0.851], [1.73, 0.18, 0.215]]}}, "run_times": ["melt and quench on the learned potential PET-MAD-S 1.6 (with VASP's single points, to correct its pressure), 6 runs (100 atoms): 3,730 to 7,306 s each on 4 vCPUs (AMD EPYC, Intel Xeon).", "r²SCAN+rVV10 relaxation in VASP, 6 runs (100 atoms): 215 to 425 s each on 16 vCPUs (AMD EPYC, Intel Xeon).", "r²SCAN response to a field in VASP, 4 runs (100 atoms): 687 to 731 s each on 16 vCPUs (Intel Xeon).", "r²SCAN+rVV10 force constants in VASP, 4 runs (100 atoms): 423 to 716 s each on 16 vCPUs (AMD EPYC, Intel Xeon).", "r²SCAN+rVV10 elastic constants in VASP, 6 runs (100 atoms): 694 to 1,224 s each on 16 vCPUs (AMD EPYC, Intel Xeon).", "HSE06 levels in VASP, 4 runs (100 atoms): 109 to 946 s each on 16 vCPUs (AMD EPYC, Intel Xeon).", "r²SCAN optical spectrum in VASP, 4 runs (100 atoms): 476 to 707 s each on 16 vCPUs (AMD EPYC, Intel Xeon)."]}